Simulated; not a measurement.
{"formula": "NaMnF3", "space_group": "Pnma", "property": "relaxed structure and ground state", "method": {"name": "PBEsol", "program": "dft", "in_general": "The crystal is relaxed with density functional theory in a plane-wave PAW code, using PBEsol, a GGA functional, with spin. DFT starts from a learned potential's guess (PET-MAD or PET-OMat) where that lies near the starting structure, and from the starting structure too where the guess goes far. A few collinear magnetic orders are tried wherever a moment survives, and the relaxation keeps the starting symmetry unless such an order lowers it. All this is at 0 K, for perfectly ordered crystals, without zero-point energy, spin–orbit coupling, a Hubbard U or long-range dispersion forces."}, "values": {"volume_Å3_per_atom": 12.55, "density_g_per_cm3": 3.57, "formation_energy_eV_per_atom": -2.438, "band_gap_eV": 2.05, "least_direct_gap_eV": 2.21, "magnetic_order": "antiferromagnetic", "net_spin_moment_μB_per_formula_unit": 0.0, "largest_atomic_spin_moment_μB": 4.09}, "structure": {"cell": {"a": 5.733, "b": 7.95, "c": 5.507}, "sites": [["Na", "4c", 0.058, 0.25, 0.5168], ["Mn", "4a", 0, 0, 0], ["F", "4c", 0.4489, 0.25, 0.3833], ["F", "8d", 0.198, 0.5617, 0.3062]], "relaxed_in": "PBEsol", "starting_structure": "a measured one from the Crystallography Open Database", "before_relaxation": {"space_group": "Pnma", "cell": {"a": 5.747, "b": 8.004, "c": 5.548}, "sites": [["Na", "4c", 0.0532, 0.25, 0.4926], ["Mn", "4a", 0, 0, 0], ["F", "4c", 0.4466, 0.25, 0.3792], ["F", "8d", 0.1935, 0.5578, 0.3124]]}}, "measured": ["Measured at an unlisted temperature: a = 5.747 Å, b = 8.004 Å and c = 5.548 Å (Ricerca Scientifica 39, 21, 1969; COD 1527946). The relaxed volume is 1.6% smaller. In the measured cell, the relaxed fractional coordinates put every atom within 0.14 Å of its measured place."], "notes_on_the_results": {"notes": ["Relaxed NaMnF₃: space group Pnma, 20 atoms in the primitive cell, 12.55 Å³ per atom, 3.57 g/cm³", "Neighbours: Na has 8 F at 2.29 to 2.85 Å [1 more F at 3.36 Å]. Mn has 6 F (4 at 2.09 and 2 at 2.11 Å) [MnF₆ octahedron]. F1 has 2 Mn at 2.11 Å and 2 Na at 2.29 and 2.36 Å. F2 has 2 Mn at 2.09 Å (144° apart) and 3 Na (1 at 2.31, 1 at 2.60 and 1 at 2.85 Å). The shortest Na–Mn distance is 3.22 Å, Na–Na 3.85 Å and Mn–Mn 3.97 Å.", "Formation energy: −2.438 eV per atom, from bcc Na (space group Im-3m), α-Mn (space group I-43m, taken as ferrimagnetic, unlike the real metal) and F₂ molecules.", "Magnetism: antiferromagnetic, with no net moment. Spins are opposed in all of the Mn–Mn pairs at 3.97 Å and in none at 5.51 Å. The spins form alternating (110) layers, 2.3 Å apart. The pairs that F bridges at over 140° are Mn–F–Mn at 3.97 Å (141 to 144°), all opposed. The moments within atomic spheres, whose radii are about 0.4 of each atom's shortest bond and so grow with it, are Mn ±4.09 μB.", "This is the lowest state found from 17 collinear starts. On the structure relaxed from parallel spins, rougher runs with fewer k-points give the states these energies in meV per Mn, by the share of Mn–Mn pairs that are opposed: this order (all at 3.98 Å, none at 5.52 Å and none at 5.63 Å), −66; 5/6 at 3.98 Å, none at 5.52 Å and half at 5.63 Å, −56; 2/3 at 3.98 Å, none at 5.52 Å and all at 5.63 Å, −47; 2/3 at 3.98 Å, none at 5.52 Å and half at 5.63 Å, −44; parallel, 0. With each relaxed and with the full k-points, this state lies 68 meV per Mn below parallel spins. The list leaves out further states, from −44 up.", "Band gap (PBEsol): 2.05 eV, indirect, from the zone-boundary point k = (0, 0.5, 0.5) to Γ. The least direct gap is 2.21 eV, at Γ. Here k is in the reciprocal axes of the conventional cell."]}, "run_times": {"this_calculation": ["PBEsol single point, 21 runs (spin-polarised): from 5 s (20 atoms, 24 k-points, light settings) to 38 s (40 atoms, 12 k-points, light settings) on 4 vCPUs, summing to 5.8 min.", "PBEsol single point (20 atoms, 150 k-points, spin-polarised): 8 s on 16 vCPUs (AMD EPYC).", "PBEsol relaxation, 2 runs (20 atoms, 36 k-points, spin-polarised): 7 s (5 steps) and 12 s (6 steps) on 16 vCPUs.", "PBEsol single point with band energies, 2 runs (20 atoms, 150 k-points, spin-polarised): 8 s (bands at 24 k-points) and 24 s (bands at 97 k-points) on 16 vCPUs.", "Together these used 39 vCPU-minutes."]}}